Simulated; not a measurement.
{"formula": "C14H13ClN2PdS", "space_group": "P-1", "property": "Bader charges", "method": {"name": "r²SCAN+rVV10, with Bader's analysis of the density", "program": "our DFT code", "known_error": "In our tests on over 100 crystals, our DFT code's and VASP's mean charges of an element differed by 0.01 e in the median, and by about 0.3 e at most, in perchlorates, where our DFT code's match a calculation with all the electrons."}, "notes": ["Sites are numbered by element in the order of the structure's list, and are given only where an element's atoms differ by 0.05 e or more.", "A Bader charge is not an oxidation state: in a salt it's usually smaller, and in an alloy it also counts how the atoms share the space.", "Our own script averages the atoms' charges, and gives any maximum of the density on a bond between two like atoms of a non-metal or metalloid to those atoms."], "caution": "The crystal's structure or ground state is in some doubt; see the notes after the results.", "values": {"mean_charges_e": {"N": -0.58, "H": 0.06, "Pd": 0.57, "C": 0.02, "S": 0.11, "Cl": -0.6}, "charges_of_unlike_sites_e": {"H1": 0.03, "H2": 0.05, "H3": 0.08, "H4": 0.02, "H5": 0.07, "H6": 0.05, "H7": 0.04, "H8": 0.09, "H9": 0.07, "H10": 0.09, "H11": 0.06, "H12": 0.08, "H13": 0.08, "C1": -0.03, "C2": -0.01, "C3": -0.02, "C4": -0.03, "C5": -0.03, "C6": 0.43, "C7": -0.11, "C8": -0.15, "C9": 0.01, "C10": 0.39, "C11": 0.0, "C12": -0.15, "C13": -0.02, "C14": 0.0}, "mean_basin_volumes_Å3": {"N": 11.6, "H": 6.6, "Pd": 20.7, "C": 10.2, "S": 20.2, "Cl": 33.2}}, "structure": {"cell": {"a": 7.122, "b": 8.714, "c": 11.142, "alpha": 104.97, "beta": 94.36, "gamma": 98.05}, "sites": [["N", "2i", 0.2215, 0.0818, 0.0221], ["N", "2i", 0.2614, 0.9399, 0.9858], ["H", "2i", 0.0525, 0.1588, 0.5651], ["H", "2i", 0.1144, 0.4359, 0.3768], ["H", "2i", 0.0631, 0.4679, 0.8667], ["H", "2i", 0.0966, 0.3653, 0.5704], ["H", "2i", 0.1485, 0.3618, 0.151], ["H", "2i", 0.2236, 0.9699, 0.3972], ["H", "2i", 0.2888, 0.2615, 0.5911], ["H", "2i", 0.2129, 0.3727, 0.9513], ["H", "2i", 0.2458, 0.3678, 0.7942], ["H", "2i", 0.2408, 0.0875, 0.8024], ["H", "2i", 0.2962, 0.9693, 0.5832], ["H", "2i", 0.3742, 0.6948, 0.5177], ["H", "2i", 0.4175, 0.5426, 0.6762], ["Pd", "2i", 0.2889, 0.8113, 0.1071], ["C", "2i", 0.1483, 0.2512, 0.539], ["C", "2i", 0.142, 0.3166, 0.3314], ["C", "2i", 0.1627, 0.2069, 0.4015], ["C", "2i", 0.1588, 0.2752, 0.2046], ["C", "2i", 0.2028, 0.0538, 0.3424], ["C", "2i", 0.1975, 0.1222, 0.1467], ["C", "2i", 0.2203, 0.0087, 0.2164], ["C", "2i", 0.2055, 0.4392, 0.881], ["C", "2i", 0.2777, 0.9682, 0.773], ["C", "2i", 0.2931, 0.8799, 0.8607], ["C", "2i", 0.306, 0.9001, 0.6506], ["C", "2i", 0.3424, 0.7255, 0.8248], ["C", "2i", 0.3512, 0.7456, 0.614], ["C", "2i", 0.3724, 0.6594, 0.7016], ["S", "2i", 0.383, 0.62, 0.9389], ["Cl", "2i", 0.3317, 0.6842, 0.2635]], "relaxed_in": "r²SCAN+rVV10", "starting_structure": "a measured one from the Crystallography Open Database"}, "ground_state": {"method": "r²SCAN+rVV10", "program": "our DFT code", "energy_above_hull_meV_per_atom": 259, "magnetic_order": "none"}, "notes_on_the_results": {"notes": ["The remaining notes are on the crystal's structure and ground state.", "In our tests on crystals of molecules, so narrow a gap in r²SCAN+rVV10 was typically 25 to 40% narrower than HSE06's."]}, "run_times": {"this_property": ["Our DFT code, r²SCAN+rVV10 single point with Bader charges (64 atoms, 72 k-points): 28 s on 16 vCPUs (AMD EPYC)."]}}